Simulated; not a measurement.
{"material": "amorphous SiO₂/largely crystalline HfO₂ with an oxide layer of 50% Mo and 50% Y", "family": "dipole layers between amorphous silica and largely crystalline hafnia", "design": {"dopant": "Y", "codopant": "Mo", "share": 50}, "added_cations_1e14_per_cm2": {"Mo": 3.63, "Y": 3.63}, "method": "Learned potentials made this structure. NEP89 quenched the two films, and PET-MAD relaxed them, and then, with every mass set to 25 u, melted the middle of the stack at 5000 K, held it at 3200 K for 4.5 ps, cooled it to 1400 K in 9 ps and then to 100 K, and relaxed it. r²SCAN at 500 eV (PAW, Γ point, dipole correction) then relaxed it for up to 12 steps, towards 0.12 eV/Å. Atoms tagged 0 stayed where the potentials put them, and those tagged 2 moved as one body. The undoped stacks' and crystalline oxides' values were calculated beforehand in the DFT code, with the same PAW files. A threshold shift is the vacuum step of a blank, which is the same stack with a layer of HfO₂, less this stack's.", "check_against_measurements": "This method missed its check: for six elements, differences between mean shifts were 0.32 V off, where 0.25 was allowed and predicting no change gives 0.44. That supports a large change's direction, and not its size. The other quantities are unchecked. No measured shift was compared for Mo. Measured with Y alone, in other stacks: −0.14 V for 0.1 nm of its oxide, and −0.22 V for 0.7 nm (Zheng et al., IEEE Transactions on Electron Devices, 2022).", "limits": "There is no silicon channel, gate metal or fixed charge, and the layer was put at the interface by hand. The potentials have no explicit long-range electrostatics. PET-MAD's energies favour large dipoles more than r²SCAN's do, so it probably exaggerates differences between layers. The slab's free faces can set its gap. The melt's height is fixed by an assumed volume for each oxide, which the added thickness mostly repeats.", "note": "This is one small glass. Its step scatters from glass to glass by 0.6 to 1.2 V, depending on the layer, so only the mean of many is a prediction. A state's shares are as the DFT code divides it among the atoms, and another division would give other shares.", "zero_of_the_shifts": "The blank only adds HfO₂ to HfO₂, which should shift nothing, yet its vacuum step lies 0.26 ± 0.05 V from that of the stack with no layer, for an unknown cause. So the zero of these shifts is unsure by about that much, and those from the blank were mostly more negative than the measured ones. This layer's mean shift is negative from the blank and positive from the stack with no layer, so the calculation doesn't show which way it moves a threshold.", "threshold_shift_of_all_cells_V": {"mean": -0.226, "standard_error": 0.074, "cells": 128, "mean_from_the_stack_with_no_layer": 0.039}, "r2SCAN": {"vacuum_step_hafnia_less_silica_eV": -1.403, "slab_gap_eV": 1.748, "highest_filled_state_shares": {"Si": 0.02, "O": 0.96, "Hf": 0.0, "Mo": 0.01, "Y": 0.01}, "lowest_empty_state_shares": {"Si": 0.0, "O": 0.39, "Hf": 0.01, "Mo": 0.59, "Y": 0.02}, "threshold_shift_V": -0.381, "largest_force_left_eV_per_angstrom": 0.066, "dopants": {"Mo": {"effective_coordination_number": 4.14, "oxygen_bond_angstrom": 1.793, "share_of_its_oxygens_on_Si": 0.29, "share_of_its_oxygens_on_Hf": 0.12}, "Y": {"effective_coordination_number": 5.13, "oxygen_bond_angstrom": 2.249, "share_of_its_oxygens_on_Si": 0.22, "share_of_its_oxygens_on_Hf": 0.44}}, "Si_O_Si_bridges": 44, "oxygens_on_one_Si": 8, "O_O_bonds": 0}, "structure_from_the_learned_potentials": {"cell_angstrom": [10.5, 10.5, 30.0], "elements": "Si Si Si O O Si O Si O O O O O Si O Si O Si O O O Si O O Si O O O O O Si Si Si O Si Si O Si O O O O Si O Si O O O O O Si Si O O O Si Si O O O Si O O Si O O O O O O O O O O Hf O Hf Hf Hf O O Hf O O O O O O Hf Hf O Hf Hf O O Hf Hf O O Hf Hf Hf O O O Hf O Hf O Hf Hf O O O O O Hf O O Hf O O O O O O O O O O Hf O O O O O Hf O O Hf O O O Hf Mo O O O O O Y O Y O O O O O O Mo Y O Mo Mo Y O O O O O", "tags": "01111111100001010101110111110010001100111110011111000000000100001001011121112222112112211221212212122121211122121112112211112121121122212122222111111111111111111111111111", "positions_angstrom": [[6.223, 4.49, 6.538], [6.061, 4.211, 9.609], [8.411, 2.765, 10.7], [0.03, 0.139, 13.971], [9.078, 5.847, 12.329], [1.882, 4.428, 10.859], [1.066, 4.788, 9.478], [9.802, 4.448, 12.692], [0.77, 4.481, 12.068], [4.187, 0.811, 5.887], [7.568, 8.087, 5.989], [6.368, 3.982, 8.066], [7.666, 4.291, 5.79], [3.562, 7.006, 11.329], [9.73, 7.758, 7.47], [1.369, 10.191, 13.211], [4.166, 2.169, 8.082], [7.316, 9.639, 12.305], [9.373, 4.705, 7.724], [6.151, 9.234, 13.423], [2.155, 8.988, 14.037], [2.914, 7.583, 14.315], [4.89, 8.663, 6.342], [8.96, 3.029, 12.262], [8.886, 7.232, 11.478], [5.557, 5.708, 9.594], [7.646, 6.977, 10.49], [6.777, 9.668, 10.753], [3.679, 10.112, 8.181], [10.27, 10.38, 7.198], [7.353, 10.473, 9.444], [9.988, 9.17, 8.212], [6.169, 7.696, 6.798], [6.127, 0.39, 8.363], [6.172, 7.158, 9.858], [4.016, 2.339, 11.15], [9.416, 6.224, 5.441], [9.2, 7.764, 5.935], [9.746, 3.102, 9.917], [2.516, 2.938, 10.891], [9.67, 4.176, 14.302], [10.261, 7.624, 10.698], [1.056, 8.629, 10.456], [8.571, 9.499, 8.889], [10.389, 3.931, 8.737], [3.109, 5.472, 11.025], [7.9, 1.373, 10.088], [7.399, 3.981, 10.482], [2.453, 7.886, 10.581], [8.443, 8.457, 12.443], [9.216, 4.729, 6.094], [3.746, 9.859, 6.561], [6.428, 7.874, 8.422], [5.076, 3.48, 5.932], [2.205, 9.547, 6.02], [0.645, 10.102, 5.865], [0.906, 2.618, 6.195], [0.977, 9.071, 8.832], [0.717, 1.18, 5.393], [4.995, 3.302, 10.322], [3.995, 2.358, 6.461], [5.842, 6.102, 6.5], [2.51, 2.918, 6.069], [4.596, 0.791, 8.844], [4.246, 0.896, 10.406], [0.59, 2.769, 7.815], [10.373, 3.712, 5.518], [1.006, 9.732, 11.649], [10.183, 8.895, 5.169], [4.983, 7.656, 10.854], [2.384, 0.947, 13.108], [3.569, 7.114, 12.932], [9.76, 4.658, 23.008], [4.704, 9.968, 15.826], [8.16, 4.799, 19.469], [4.556, 6.066, 21.161], [1.011, 0.523, 23.301], [6.26, 8.432, 24.398], [2.756, 3.185, 24.401], [6.26, 9.905, 23.009], [4.52, 3.303, 20.854], [9.798, 2.231, 20.701], [6.259, 1.933, 22.816], [1.01, 0.784, 21.202], [0.992, 7.802, 17.137], [4.508, 1.888, 24.773], [1.01, 1.893, 24.774], [4.518, 0.805, 20.965], [6.36, 2.272, 20.681], [9.76, 3.187, 24.401], [2.761, 9.908, 23.015], [9.73, 7.49, 20.678], [6.257, 3.184, 24.4], [9.798, 6.149, 19.168], [1.01, 7.141, 24.774], [9.763, 8.436, 24.402], [4.425, 10.158, 19.306], [2.76, 1.936, 22.815], [4.492, 8.613, 20.9], [4.509, 0.522, 23.3], [4.507, 5.77, 23.294], [8.074, 10.116, 19.552], [6.263, 7.182, 22.811], [4.539, 2.387, 15.488], [8.006, 1.889, 24.772], [0.936, 10.07, 19.556], [6.224, 9.198, 19.116], [2.718, 2.231, 20.706], [8.011, 7.139, 24.767], [1.009, 5.775, 23.298], [6.168, 7.542, 20.629], [1.006, 4.336, 24.827], [8.078, 3.355, 20.982], [1.017, 3.362, 20.972], [2.694, 3.656, 19.157], [4.508, 4.33, 24.822], [1.006, 4.883, 19.514], [0.982, 6.07, 21.159], [9.766, 1.938, 22.817], [2.76, 8.434, 24.4], [9.729, 8.919, 19.147], [7.32, 0.423, 15.676], [9.797, 0.874, 19.219], [8.018, 0.786, 21.209], [8.008, 4.331, 24.823], [7.94, 6.062, 21.041], [9.762, 9.908, 23.014], [7.957, 8.576, 20.922], [3.936, 7.326, 15.522], [6.259, 4.655, 23.008], [2.778, 7.526, 20.693], [9.801, 3.652, 19.148], [4.511, 7.137, 24.767], [2.758, 7.185, 22.814], [9.77, 7.187, 22.815], [9.48, 6.275, 15.813], [8.008, 5.77, 23.296], [2.739, 9.046, 19.141], [2.756, 4.658, 23.012], [8.009, 0.52, 23.301], [4.512, 9.578, 24.825], [8.008, 9.58, 24.826], [1.012, 9.584, 24.831], [4.469, 4.826, 19.46], [6.236, 9.546, 15.263], [0.995, 8.582, 20.951], [4.607, 1.197, 17.982], [4.622, 4.337, 17.384], [4.474, 2.272, 12.682], [7.953, 2.977, 15.718], [2.987, 2.487, 17.29], [6.843, 5.425, 14.856], [8.984, 1.504, 14.18], [1.639, 6.528, 14.701], [7.835, 0.566, 12.747], [5.876, 6.402, 18.929], [1.171, 4.963, 17.248], [6.973, 1.284, 18.98], [2.768, 6.148, 19.24], [8.253, 4.782, 15.593], [5.43, 6.311, 16.667], [2.298, 1.094, 19.047], [3.214, 2.324, 14.208], [0.741, 6.386, 16.27], [6.207, 2.415, 17.194], [6.361, 3.761, 19.198], [7.772, 5.0, 17.319], [1.95, 1.921, 15.502], [6.751, 8.091, 16.123], [2.736, 3.923, 13.932]]}, "structure_after_r2SCAN": {"cell_angstrom": [10.5, 10.5, 30.0], "elements": "Si Si Si O O Si O Si O O O O O Si O Si O Si O O O Si O O Si O O O O O Si Si Si O Si Si O Si O O O O Si O Si O O O O O Si Si O O O Si Si O O O Si O O Si O O O O O O O O O O Hf O Hf Hf Hf O O Hf O O O O O O Hf Hf O Hf Hf O O Hf Hf O O Hf Hf Hf O O O Hf O Hf O Hf Hf O O O O O Hf O O Hf O O O O O O O O O O Hf O O O O O Hf O O Hf O O O Hf Mo O O O O O Y O Y O O O O O O Mo Y O Mo Mo Y O O O O O", "tags": "01111111100001010101110111110010001100111110011111000000000100001001011121112222112112211221212212122121211122121112112211112121121122212122222111111111111111111111111111", "positions_angstrom": [[6.223, 4.49, 6.538], [6.081, 4.224, 9.608], [8.429, 2.788, 10.703], [-0.048, 0.244, 13.95], [9.043, 5.927, 12.326], [1.869, 4.498, 10.828], [1.057, 4.826, 9.44], [9.785, 4.538, 12.674], [0.735, 4.554, 12.017], [4.187, 0.811, 5.887], [7.568, 8.087, 5.989], [6.368, 3.982, 8.066], [7.666, 4.291, 5.79], [3.533, 7.09, 11.333], [9.73, 7.758, 7.47], [1.265, 10.356, 13.113], [4.166, 2.169, 8.082], [7.286, 9.732, 12.29], [9.373, 4.705, 7.724], [6.067, 9.39, 13.364], [2.093, 9.146, 13.867], [2.803, 7.744, 14.225], [4.89, 8.663, 6.342], [8.954, 3.105, 12.272], [8.842, 7.315, 11.494], [5.56, 5.713, 9.629], [7.612, 7.036, 10.508], [6.766, 9.727, 10.739], [3.679, 10.112, 8.181], [10.27, 10.38, 7.198], [7.365, 10.501, 9.429], [9.988, 9.17, 8.212], [6.169, 7.696, 6.798], [6.127, 0.39, 8.363], [6.149, 7.178, 9.856], [4.006, 2.366, 11.12], [9.416, 6.224, 5.441], [9.2, 7.764, 5.935], [9.777, 3.107, 9.937], [2.532, 3.021, 10.85], [9.665, 4.357, 14.296], [10.218, 7.705, 10.725], [1.001, 8.716, 10.466], [8.571, 9.499, 8.889], [10.389, 3.931, 8.737], [3.067, 5.571, 10.996], [7.916, 1.407, 10.06], [7.432, 4.014, 10.467], [2.399, 8.013, 10.696], [8.382, 8.528, 12.468], [9.216, 4.729, 6.094], [3.746, 9.859, 6.561], [6.428, 7.874, 8.422], [5.076, 3.48, 5.932], [2.205, 9.547, 6.02], [0.645, 10.102, 5.865], [0.906, 2.618, 6.195], [0.977, 9.071, 8.832], [0.717, 1.18, 5.393], [5.037, 3.292, 10.319], [3.995, 2.358, 6.461], [5.842, 6.102, 6.5], [2.51, 2.918, 6.069], [4.596, 0.791, 8.844], [4.212, 0.912, 10.397], [0.59, 2.769, 7.815], [10.373, 3.712, 5.518], [0.87, 9.903, 11.565], [10.183, 8.895, 5.169], [4.942, 7.715, 10.802], [2.239, 1.139, 12.993], [3.588, 7.192, 12.939], [9.517, 5.007, 22.799], [4.538, 10.241, 15.683], [7.914, 5.117, 19.295], [4.315, 6.407, 20.948], [0.768, 0.872, 23.092], [6.017, 8.78, 24.189], [2.513, 3.534, 24.191], [6.017, 10.254, 22.8], [4.283, 3.635, 20.666], [9.557, 2.55, 20.489], [6.016, 2.282, 22.606], [0.777, 1.119, 20.989], [0.768, 8.06, 16.905], [4.265, 2.237, 24.564], [0.766, 2.242, 24.564], [4.284, 1.132, 20.784], [6.127, 2.591, 20.473], [9.516, 3.536, 24.191], [2.518, 10.257, 22.805], [9.484, 7.817, 20.469], [6.013, 3.533, 24.191], [9.547, 6.458, 18.972], [0.767, 7.49, 24.565], [9.52, 8.785, 24.193], [4.145, 10.469, 19.134], [2.517, 2.284, 22.606], [4.234, 8.942, 20.691], [4.266, 0.87, 23.091], [4.264, 6.119, 23.084], [7.847, 10.441, 19.336], [6.02, 7.531, 22.602], [4.398, 2.595, 15.385], [7.762, 2.238, 24.562], [0.704, 10.373, 19.358], [5.976, 9.556, 18.939], [2.487, 2.552, 20.512], [7.767, 7.487, 24.558], [0.766, 6.124, 23.088], [5.929, 7.889, 20.424], [0.762, 4.684, 24.618], [7.84, 3.69, 20.796], [0.774, 3.687, 20.758], [2.462, 3.959, 18.962], [4.265, 4.678, 24.612], [0.76, 5.191, 19.307], [0.746, 6.405, 20.94], [9.522, 2.286, 22.608], [2.517, 8.783, 24.191], [9.497, 9.227, 18.932], [7.2, 0.641, 15.616], [9.593, 1.189, 19.006], [7.785, 1.114, 20.997], [7.765, 4.68, 24.614], [7.692, 6.405, 20.842], [9.519, 10.257, 22.804], [7.722, 8.914, 20.714], [3.741, 7.567, 15.503], [6.016, 5.004, 22.799], [2.524, 7.834, 20.48], [9.546, 3.96, 18.943], [4.268, 7.485, 24.558], [2.515, 7.534, 22.604], [9.527, 7.536, 22.605], [9.24, 6.573, 15.585], [7.765, 6.119, 23.087], [2.48, 9.321, 18.93], [2.513, 5.006, 22.802], [7.766, 0.869, 23.091], [4.269, 9.927, 24.616], [7.765, 9.929, 24.617], [0.769, 9.932, 24.621], [4.226, 5.143, 19.272], [6.088, 9.796, 15.181], [0.746, 8.915, 20.76], [4.454, 1.551, 17.886], [4.413, 4.612, 17.2], [4.452, 2.288, 12.656], [7.742, 3.231, 15.485], [2.815, 2.772, 17.128], [6.7, 5.662, 14.607], [8.915, 1.619, 14.184], [1.492, 6.711, 14.53], [7.824, 0.658, 12.72], [5.669, 6.71, 18.734], [0.896, 5.233, 17.066], [6.845, 1.652, 18.768], [2.526, 6.446, 19.033], [8.082, 5.013, 15.392], [5.309, 6.526, 16.491], [2.132, 1.36, 18.865], [3.111, 2.505, 14.08], [0.506, 6.64, 16.055], [6.035, 2.748, 17.035], [6.122, 4.088, 19.02], [7.541, 5.254, 17.1], [1.798, 2.188, 15.345], [6.58, 8.359, 16.074], [2.733, 4.108, 13.712]]}, "run_times": ["melt and quench of 2 cells with the learned potential PET-MAD, 64 runs (170 atoms): 2,051 to 5,493 s each on 4 vCPUs (AMD EPYC, Intel Xeon).", "r²SCAN relaxation, 128 runs (170 atoms): 131 to 1,350 s each on 16 vCPUs (AMD EPYC, Intel Xeon).", "HSE06 single point, 4 runs (170 atoms): 487 to 845 s each on 16 vCPUs (AMD EPYC, Intel Xeon)."]}